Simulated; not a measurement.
{"formula": "Hg3Te2Cl2", "space_group": "I2_13", "property": "Raman spectrum", "method": {"name": "harmonic modes at Γ, from force constants by displacements in r²SCAN+rVV10, and Born charges and Raman tensors by perturbation theory in r²SCAN, with Placzek's formula for a powder's areas at 532 nm and 300 K, off resonance", "program": "The DFT code, with our own scripts for the modes, their symmetries and their areas", "known_error": "In our tests on 40 insulators, half of 110 measured Raman lines were met within 1.4%, and nine in ten within 7%; the line of largest area was the one that is measured strongest in 8 of 10 crystals (whose spectra we took from memory), and no efficiency was set against a measured one."}, "notes": ["Strongest means of largest area. Widths aren't calculated, and a narrow line may stand taller.", "Only a few kinds of bond are examined in naming a mode's motion, so it may also stretch others.", "Polar modes are given at their transverse frequencies, with only the Raman area that is scattered within about 15 cm⁻¹ of those. Their longitudinal and oblique waves scatter at other frequencies, and are left out of the lines, the total and the shares.", "Stability away from Γ wasn't calculated.", "The values leave out spin–orbit coupling.", "The remaining notes are on the crystal's structure and ground state.", "The gap in r²SCAN+rVV10 is typically 20 to 30% too narrow, by our tests."], "caution": "Some of these results are doubtful; see the notes after them.", "values": {"lines_allowed_by_symmetry": 16, "strongest_line_cm-1": 142, "strongest_line_percent_of_area": 38, "strongest_line_efficiency_1e-9_per_cm_per_sr": 8700, "total_efficiency_1e-9_per_cm_per_sr": 23000, "lines": [{"frequency_cm-1": 12, "symmetry": "T", "area_percent_of_strongest": null, "kinetic_energy_and_motion": "Hg 98%"}, {"frequency_cm-1": 26, "symmetry": "T", "area_percent_of_strongest": null, "kinetic_energy_and_motion": "Hg 53%, Te 46%"}, {"frequency_cm-1": 36, "symmetry": "E", "area_percent_of_strongest": null, "kinetic_energy_and_motion": "Hg 99%"}, {"frequency_cm-1": 41, "symmetry": "T", "area_percent_of_strongest": null, "kinetic_energy_and_motion": "Hg 71%, Te 27%"}, {"frequency_cm-1": 42, "symmetry": "A", "area_percent_of_strongest": null, "kinetic_energy_and_motion": "Hg 99%"}, {"frequency_cm-1": 69, "symmetry": "T", "area_percent_of_strongest": 1, "kinetic_energy_and_motion": "Hg 95%"}, {"frequency_cm-1": 76, "symmetry": "A", "area_percent_of_strongest": 32, "kinetic_energy_and_motion": "Cl 91%"}, {"frequency_cm-1": 90, "symmetry": "T", "area_percent_of_strongest": "<1", "kinetic_energy_and_motion": "Cl 87%"}, {"frequency_cm-1": 94, "symmetry": "T", "area_percent_of_strongest": 2, "kinetic_energy_and_motion": "Cl 76%, Te 16%"}, {"frequency_cm-1": 95, "symmetry": "E", "area_percent_of_strongest": 32, "kinetic_energy_and_motion": "Cl 61%, Te 38%"}, {"frequency_cm-1": 112, "symmetry": "T", "area_percent_of_strongest": 3, "kinetic_energy_and_motion": "Cl 96%"}, {"frequency_cm-1": 141, "symmetry": "T", "area_percent_of_strongest": 1, "kinetic_energy_and_motion": "Te 73%, Cl 27%"}, {"frequency_cm-1": 142, "symmetry": "A", "area_percent_of_strongest": 90, "kinetic_energy_and_motion": "Te 92%; stretches Hg–Te"}, {"frequency_cm-1": 142, "symmetry": "E", "area_percent_of_strongest": 100, "kinetic_energy_and_motion": "Te 61%, Cl 39%"}, {"frequency_cm-1": 173, "symmetry": "T", "area_percent_of_strongest": "<1", "kinetic_energy_and_motion": "Hg 53%, Te 46%; stretches Hg–Te"}, {"frequency_cm-1": 185, "symmetry": "T", "area_percent_of_strongest": "<1", "kinetic_energy_and_motion": "Hg 52%, Te 47%; stretches Hg–Te"}], "optical_modes_by_where_symmetry_allows_them": {"Raman": "3A + 3E", "Raman and infrared": "10T"}, "mean_electronic_permittivity": 6.83}, "structure": {"cell": {"a": 9.312}, "sites": [["Hg", "12b", 0.3129, 0, 0.25], ["Te", "8a", 0.2861, 0.2861, 0.2861], ["Cl", "8a", 0.0272, 0.0272, 0.0272]], "relaxed_in": "r²SCAN+rVV10", "starting_structure": "a measured one from the Crystallography Open Database"}, "ground_state": {"method": "r²SCAN+rVV10", "program": "dft", "energy_above_hull_meV_per_atom": 0, "magnetic_order": "none"}, "notes_on_the_results": {"notes": ["Its lines under 50 cm⁻¹ aren't counted among the strongest, in the shares or in the efficiencies. They lie close to the laser's own line, and their areas go nearly as the inverse square of an unsure frequency. As calculated, and in percent of the strongest line above 50 cm⁻¹, those areas are 54 at 12, 3 at 26, 15 at 36, 8 at 41 and 9 at 42 cm⁻¹.", "The line at 142 cm⁻¹ is 90% as strong as the strongest, so a small error could make them change places.", "A spectrum might not resolve the strongest and the lines at 141.5 and 141.8 cm⁻¹. As one line, they would have an efficiency of 16662 × 10⁻⁹ per cm and steradian, but only vibrations that symmetry makes equal count as one line here.", "With a least direct gap of only 2.21 eV in r²SCAN+rVV10, the Raman strengths are rough, and in our test a gap of 1.2 eV gave ZnO the wrong strongest line. They grow fast as a gap narrows, so any error in the gap shows in them, and a laser of 2.33 eV that is near the real gap, or above it, gives other strengths, by resonance.", "The lowest frequency is too near zero to tell whether the crystal would distort, since for such a vibration a real one under 20 cm⁻¹ can't be told from an imaginary one.", "The remaining notes are on the crystal's structure and ground state.", "An estimate puts this formula's other structure higher. It rests on a stored DFT result in the DFT code's r²SCAN, shifted by a fit to the scale of the DFT code's r²SCAN+rVV10. Only the shift depends on a structure that a learned potential relaxed."]}, "run_times": {"this_property": ["r²SCAN+rVV10 finite-difference Γ-point phonons with their ground state (14 atoms, 32 k-points): 53 s on 16 vCPUs (AMD EPYC).", "r²SCAN DFPT permittivity and Born charges with their ground state (14 atoms, 32 k-points, 108-point k-mesh for the density and further k-points of its own for the field's response): 58 s on 16 vCPUs (AMD EPYC).", "r²SCAN DFPT Raman tensors and χ⁽²⁾ with their ground state (14 atoms, 3×3×3 k-mesh, 7×7×7 k-mesh for the density and further k-points of its own for the field's response): 6.6 min on 16 vCPUs (Intel Xeon).", "Together these used 2.2 vCPU-hours."]}}